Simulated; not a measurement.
{"formula": "Tl2TeSe4", "space_group": "C2/m", "property": "spin–orbit splittings at the band edges", "method": {"name": "r²SCAN with spin–orbit coupling", "program": "dft", "known_error": "In our tests on 11 semiconductors with no atom heavier than tellurium, r²SCAN's split-off energies were typically 5% under the measured ones (in Carrier and Wei, arXiv:cond-mat/0403409), while its gaps are usually too narrow, and its spin splittings have had only one test against measurement (Sakano et al., arXiv:1205.3005)."}, "notes": ["The bands, and so the gap, were made self-consistent with spin–orbit coupling, with no atom moved.", "The crystal has an inversion, which with time reversal keeps every level twofold, so no band's spins are split.", "Coordinates of k are in the reciprocal axes of the conventional cell."], "caution": "The crystal's structure or ground state is in some doubt; see the notes after the results.", "values": {"r²SCAN_gap_without_the_coupling_eV": 0.48, "r²SCAN_gap_with_the_coupling_eV": 0.45, "valence_top_at": "near k = (0.13, 0.14, −0.28)", "conduction_bottom_at": "near k = (0, 0.49, 0.5)", "valence_spin_splitting_meV": 0, "valence_spin_splitting_coefficient_α_eV_Å": 0, "conduction_spin_splitting_meV": 0, "conduction_spin_splitting_coefficient_α_eV_Å": 0}, "structure": {"cell": {"a": 10.645, "b": 8.373, "c": 5.107, "beta": 116.37}, "sites": [["Tl", "4i", 0.3211, 0, 0.6681], ["Te", "2a", 0, 0, 0], ["Se", "8j", 0.0924, 0.2417, 0.7423]], "relaxed_in": "r²SCAN+rVV10", "starting_structure": "a calculated one, made by putting other elements into a structure from the Materials Project or the Crystallography Open Database and relaxing it with the learned potential PET-OMat"}, "ground_state": {"method": "r²SCAN+rVV10", "program": "dft", "energy_above_hull_meV_per_atom": 13, "magnetic_order": "none"}, "notes_on_the_results": {"notes": ["Without the coupling, neither edge is a threefold level that lies clear of the other bands, so no split-off energy is given.", "The remaining notes are on the crystal's structure and ground state.", "Learned potentials relaxed some other structures of this formula and put them higher, and DFT didn't calculate them, so one may still be lower.", "In r²SCAN+rVV10, a gap as narrow as this crystal's is often half the real one, or less."]}, "run_times": {"this_property": ["r²SCAN single point, 2 runs (7 atoms): 8 s (45 k-points) and 21 s (196 k-points) on 4 vCPUs (AMD EPYC).", "r²SCAN single point with band energies (7 atoms, 120 k-points, bands at 200 k-points): 7 s on 16 vCPUs (AMD EPYC).", "r²SCAN single point with band energies, 2 runs (7 atoms, 120 k-points): 22 s (bands at 34 k-points) and 23 s (bands at 65 k-points) on 4 vCPUs.", "r²SCAN+SOC single point with band energies (7 atoms, 90 k-points, with a search for the band edges over many further k-points): 14 s on 16 vCPUs (AMD EPYC).", "Together these used 11 vCPU-minutes."]}}